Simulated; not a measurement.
{"formula": "MgRhF6", "space_group": "R-3", "property": "surface energy and band edges", "of": {"face": "(1 0 -1 1)", "terminations": ["Mg, with F at 0.50 Å beneath it as cut", "F, with F at 0.56 Å, F at 1.10 Å and Rh at 1.56 Å beneath it as cut"]}, "method": {"name": "r²SCAN on a slab", "program": "dft"}, "notes": ["Those differ slightly, which adds to the error of any difference between the runs, and can by itself fail a check.", "The cut breaks 12.7 Mg–F (1.99 Å) bonds per nm², for the two new faces together.", "The slab's two sides differ, so its energy and stress are their means, and any pair of numbers is in the order of the terminations.", "The slab is bare and stoichiometric. A learned potential (PET-OMat) chose its cut and starting positions, from which r²SCAN relaxed it, with its middle held.", "The remaining notes are on the crystal's structure and ground state.", "r²SCAN can choose the wrong magnetic order, or give one to a crystal that really has none."], "caution": "Some of these results are doubtful; see the notes after them.", "values": {"mean_surface_energy_J_per_m2": null, "ionisation_energy_eV": null, "electron_affinity_eV": null}, "structure": {"cell": {"a": 4.995, "c": 13.551}, "sites": [["Mg", "3a", 0, 0, 0], ["Rh", "3b", 0, 0, 0.5], ["F", "18f", 0.0089, 0.3706, 0.2491]], "relaxed_in": "r²SCAN", "starting_structure": "a calculated one from the Materials Project", "slab": {"atoms": 24, "thickness_A": 12.4, "surface_cell": {"a": 5.0, "b": 5.36, "gamma": 117.8}}}, "ground_state": {"method": "r²SCAN", "program": "dft", "energy_above_hull_meV_per_atom": 0, "magnetic_order": "ferromagnetic", "kind_of_order_is_decided_in_this_method": false}, "notes_on_the_results": {"notes": ["More than 3.5 Å below the face, neighbouring atoms move 1.0 Å against each other as the slab relaxes, so it may no longer be a piece of this crystal. So its figures are unreliable, and none is given as a value.", "The remaining notes are on the crystal's structure and ground state.", "The magnetic order is undecided, since the lowest states are too close to rank with confidence.", "The gap depends on the order: in r²SCAN and on the same k-points, another state, with opposed spins and no net moment, has a gap that is 0.11 eV wider.", "Without a U, the gap in r²SCAN of a compound with moments on an open d shell can be several times too narrow.", "The ground state leaves out spin–orbit coupling, which is strong on Rh, and can change or remove the moments, and with them the order and any gap."], "on_the_method": {"known_error": "None applies, since it gives no value."}}, "run_times": {"this_property": ["The learned potential PET-OMat, first guess at the structure, which DFT may not use (8 atoms): 13 s on 4 vCPUs (AMD EPYC).", "The learned potential PET-OMat, screening and relaxations of candidate slabs, 3 runs (at most 96 atoms): from 92 s (1 face) to 6.8 min (14 faces) on 16 vCPUs, summing to 10 min.", "r²SCAN relaxation in a fixed cell, 14 runs (spin-polarised, cell with vacuum): from 25 s (24 atoms, 25 k-points, 6 steps) to 4.7 min (80 atoms, 35 k-points, 6 steps) on 16 vCPUs, summing to 28 min.", "r²SCAN single point, 20 runs (spin-polarised): from 24 s (24 atoms, 20 k-points, cell with vacuum) to 9.7 min (40 atoms, 121 k-points, cell with vacuum) on 16 vCPUs, summing to 55 min.", "r²SCAN single point, 2 runs (8 atoms, spin-polarised): 19 s (324 k-points) and 27 s (288 k-points) on 4 vCPUs (AMD EPYC).", "r²SCAN single point with band energies, 4 runs (spin-polarised, cell with vacuum): from 2.5 min (40 atoms, 121 k-points, bands at 14 k-points) to 9.5 min (80 atoms, 77 k-points, bands at 29 k-points) on 16 vCPUs (AMD EPYC), summing to 23 min.", "r²SCAN single point with band energies, 2 runs (8 atoms, bands at 1 k-point, spin-polarised): 6 s (81 k-points) and 12 s (6×6×6 k-mesh) on 4 vCPUs (AMD EPYC).", "HSE06 single point with band energies (8 atoms, 81 k-points, bands at 4 k-points, spin-polarised): 19 s on 16 vCPUs (AMD EPYC).", "HSE06 single point, 2 runs (24 atoms, spin-polarised, cell with vacuum): 25 min (20 k-points) and 84 min (25 k-points) on 16 vCPUs (AMD EPYC).", "r²SCAN single point, 2 runs (24 atoms, spin-polarised, cell with vacuum): 68 s (25 k-points) and 7.7 min (121 k-points) on 16 vCPUs (AMD EPYC).", "HSE06 single point, unfinished, 2 runs (48 atoms, spin-polarised, cell with vacuum): 5.0 h (12 k-points) and 5.6 h (15 k-points) on 16 vCPUs (AMD EPYC).", "Together these used 233 vCPU-hours.", "These runs were for 5 cuts of its faces together."]}}